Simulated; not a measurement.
{"formula": "Cs3RbCr2O8", "space_group": "P-3m1", "property": "refractive index and optical absorption", "method": {"name": "r²SCAN by independent particles, moved to HSE06's gap, without excitons, local fields, phonons or spin–orbit coupling", "program": "dft", "known_error": "In our tests on 54 crystals with direct gaps over 1.2 eV, it missed the refractive index measured below the gap by 3% on average, while Abbe numbers were about a quarter too high, and absorption near the edge was often only half the measured."}, "notes": ["The chromate ion also absorbs light below this gap, by an excitation within the ion, so the gap is no edge of absorption. The onsets and the Abbe number are then too high, and the index too low.", "The onsets share the error of HSE06's gap. We have no test on chromates, and in our tests on 35 oxides of other early transition metals with wide gaps, HSE06 lay 1.0 eV above the measured edge of absorption on average.", "The remaining notes are on the crystal's structure and ground state.", "In a chromate or an alkali metal's vanadate, the gap in r²SCAN can be too wide, as four were by 15 to 23% in our tests."], "values": {"refractive_index_at_long_wavelengths": 1.81, "electronic_permittivity": 3.27, "refractive_index_at_589_nm": 1.86, "refractive_index_at_589_nm_by_polarisation": {"across c": 1.85, "along c": 1.87}, "birefringence_at_long_wavelengths": 0.026, "birefringence_at_589_nm": 0.028, "abbe_number": 23, "onset_of_direct_absorption_at_1_per_μm_eV": 4.61, "onset_above_band_gap_eV": 0.05, "onset_of_direct_absorption_at_10_per_μm_eV": 4.7, "direct_absorption_at_589_nm_per_μm": 0, "efficiency_of_an_ideal_solar_cell_0.5_μm_thick_by_direct_absorption_percent": 0.0}, "structure": {"cell": {"a": 6.377, "c": 8.373}, "sites": [["Cs", "1a", 0, 0, 0], ["Cs", "2d", "1/3", "2/3", 0.3257], ["Rb", "1b", 0, 0, 0.5], ["Cr", "2d", "1/3", "2/3", 0.7823], ["O", "2d", "1/3", "2/3", 0.9761], ["O", "6i", 0.1931, 0.8069, 0.7144]], "relaxed_in": "r²SCAN", "starting_structure": "a calculated one from the Alexandria database"}, "ground_state": {"method": "r²SCAN", "program": "dft", "energy_above_hull_meV_per_atom": 16, "magnetic_order": "none"}, "notes_on_the_results": {"notes": ["Every transition is moved up by 1.17 eV, which makes the least direct gap 4.61 eV, as in HSE06. The band gap in HSE06 is 4.57 eV, and without phonons nothing is absorbed between the two.", "The transition across r²SCAN's least direct gap, at K, is weak: its Kane energy 2|p|²/m is 0.26 eV, as a mean over polarisations (0.00 across c and 0.77 along c). The first transition at that point whose mean Kane energy is 1 eV or more lies 1.97 eV higher. But absorption is strong just above that gap, so the transition across the least direct gap doesn't describe the edge.", "The polarisations' onsets lie close together: their spread, from where one reaches 1 per μm to where all do, is 0.01 eV.", "Up to 12 eV, the mean ε₂, smoothed by 0.1 eV, has 6 peaks, of which the lowest in energy and the most prominent are 6.9 at 4.9 eV, 3.9 at 6.7 eV, 5.9 at 7.8 eV and 4.0 at 9.7 eV."]}, "run_times": {"this_property": ["HSE06 single point with band energies (14 atoms, 18 k-points, bands at 2 k-points): 17 s on 16 vCPUs (Intel Xeon).", "r²SCAN single point with independent-particle optics (14 atoms, 72 k-points, 123 bands, k·p interpolation between the k-points): 53 s on 4 vCPUs (Intel Xeon).", "r²SCAN single point with independent-particle optics (14 atoms, 72 k-points, 1 k-point for the optics, 37 empty bands): 23 s on 4 vCPUs (Intel Xeon).", "Together these used 9.6 vCPU-minutes."]}}